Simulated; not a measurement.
{"formula": "LiCd2InS4", "space_group": "Cm", "property": "effective masses", "method": {"name": "r²SCAN without spin–orbit coupling or phonons, as the bare bands' conductivity masses, averaged over each edge's carriers at 300 K", "program": "The DFT code and BoltzTraP2 26.3.1", "known_error": "In our tests against HSE06 with spin–orbit coupling, r²SCAN's mean masses were 8% off for the electrons of 12 semiconductors and 13% off for the holes of nine, which were mostly too light."}, "notes": ["A carrier's mass is the harmonic mean over directions.", "The distance to the next band is the least at one k-point, among the states within 0.1 eV of the edge.", "The remaining notes are on the crystal's structure and ground state.", "The gap in r²SCAN is typically 20 to 30% too narrow, by our tests."], "values": {"electron_mass_mₑ": 0.24, "electron_masses_by_direction_mₑ": {"along b": 0.22, "at 23° from the normal to the ab plane": 0.25, "at 4° from [10−1]": 0.27}, "electron_density_of_states_mass_mₑ": 0.24, "effective_density_of_conduction_states_at_300_K_per_cm3": 2.9e+18, "conduction_bottom_at": "Γ", "distance_to_the_next_conduction_band_eV": 1.07, "hole_mass_mₑ": 1.1, "hole_masses_by_direction_mₑ": {"along b": 0.58, "at 4° from c": 1.8, "at 4° from the normal to the bc plane": 2.8}, "hole_density_of_states_mass_mₑ": 1.4, "effective_density_of_valence_states_at_300_K_per_cm3": 4.3e+19, "valence_top_at": "Γ", "distance_to_the_next_valence_band_eV": 0.02}, "structure": {"cell": {"a": 15.062, "b": 4.083, "c": 7.142, "beta": 118.12}, "sites": [["Li", "2a", 0, 0, 0], ["Cd", "2a", 0.2511, 0, 0.8981], ["Cd", "2a", 0.7479, 0, 0.4192], ["In", "2a", 0.502, 0, 0.476], ["S", "2a", 0.0559, 0, 0.7131], ["S", "2a", 0.3141, 0, 0.3021], ["S", "2a", 0.5591, 0, 0.2097], ["S", "2a", 0.8188, 0, 0.8118]], "relaxed_in": "r²SCAN", "starting_structure": "a calculated one, made by putting other elements into a structure from the Materials Project or the Crystallography Open Database and relaxing it with the learned potential PET-OMat"}, "ground_state": {"method": "r²SCAN", "program": "dft", "energy_above_hull_meV_per_atom": 21, "magnetic_order": "none"}, "run_times": {"this_property": ["r²SCAN single point with band energies (8 atoms, 48 k-points, bands at 85 k-points): 19 s on 4 vCPUs (Intel Xeon).", "r²SCAN single point with band energies, 4 runs (8 atoms, 48 k-points): from 7 s (bands at 235 k-points) to 21 s (bands at 320 k-points) on 16 vCPUs, summing to 51 s.", "BoltzTraP2, band interpolation and Boltzmann transport (8 atoms, 4 bands, 552 irreducible k-points): 9 s on 4 vCPUs (AMD EPYC).", "Together these used 15 vCPU-minutes."]}}